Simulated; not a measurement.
{"formula": "Pb2IrO6", "space_group": "Pnnm", "property": "altermagnetism and spin splitting", "method": {"name": "r²SCAN", "program": "dft", "known_error": "Its classing of a given order agreed with a second analysis for all 137 antiferromagnets in our tests, so it is as sure as the calculated order and structure."}, "notes": ["These values belong to the calculated collinear order, which may well not be the real one, and another order would have others.", "The values leave out spin–orbit coupling.", "The remaining notes are on the crystal's structure and ground state.", "Without a U, r²SCAN can turn an insulating oxide or halide with moments into a metal.", "The magnetic orders were compared without spin–orbit coupling, which is strong on Ir, and can change which is lowest.", "r²SCAN can give a metal moments that are too large, or that the real one lacks, and can choose the wrong order."], "caution": "Some of these results are doubtful; see the notes after them.", "values": {"is_altermagnet": false, "largest_spin_moment_within_a_sphere_μB": 0.51, "best_other_order_less_best_altermagnet_meV_per_magnetic_atom": -2.7}, "structure": {"cell": {"a": 5.051, "b": 5.683, "c": 8.927}, "sites": [["Pb", "4e", 0, 0, 0.1906], ["Ir", "2c", 0, 0.5, 0], ["O", "4g", 0.197, 0.1999, 0], ["O", "8h", 0.2093, 0.6532, 0.1548]], "relaxed_in": "r²SCAN", "starting_structure": "a calculated one from the Alexandria database"}, "ground_state": {"method": "r²SCAN", "program": "dft", "energy_above_hull_meV_per_atom": 31, "magnetic_order": "antiferromagnetic", "kind_of_order_is_decided_in_this_method": false}, "notes_on_the_results": {"notes": ["In the calculated order, spins are opposed in all of the Ir–Ir pairs at 5.05 Å and in all at 5.68 Å. The real crystal's pattern can be another.", "It isn't an altermagnet, since a translation takes one spin's atoms to the other's, which makes the two spins' bands the same at every k-point. Of the orders that were searched, the best altermagnet lies within 4 meV per Ir of it, which is too close to rank. That compares the best order of each sort on the structure and k-points of the search's rougher runs, and so leaves out what each gains by relaxing.", "The remaining notes are on the crystal's structure and ground state.", "The magnetic order is undecided, since the lowest states are too close to rank with confidence."]}}